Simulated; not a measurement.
{"formula": "TiNbVW", "space_group": "F-43m", "property": "relaxed structure and formation energy", "method": {"name": "r²SCAN", "program": "dft", "known_error": "On magnetic metals in our tests, it missed measured formation enthalpies by 0.08 eV per atom and volumes by 2% on average. Its competing phases and elements may have used any of our builds. Put on one zero, their energies agreed within 0.13 meV per atom in nine of ten, but about one magnetic run in fifty ended in another state."}, "notes": ["A learned potential took the relaxation's first steps, and DFT finished it. No distortion of lower symmetry was looked for, except any that an order of spins or orbitals brings, so the crystal may be unstable against one.", "The values with spin–orbit coupling rest on a further run, with no atom moved and the spins started along c. All the others leave it out.", "The hull is built from a list of measured and predicted phases of these elements, in the same method. Most of those were relaxed by a learned potential and then loosely by DFT, which in a few left the potential's cell as it was.", "In our tests the cohesive energies of 22 transition metals missed by 0.4 eV per atom on average, and a compound carries its elements' errors in proportion.", "The states at the Fermi level are averaged over about 0.1 eV.", "Our list of phases has no other structure of this formula, so none was compared.", "r²SCAN can give a metal moments that are too large, or that the real one lacks, and can choose the wrong order."], "values": {"formation_energy_eV_per_atom": 0.01, "energy_above_hull_meV_per_atom": 73, "cohesive_energy_eV_per_atom": 5.93, "band_gap_eV": 0.0, "states_at_fermi_level_per_eV_per_atom": 0.87, "unenhanced_sommerfeld_coefficient_mJ_per_K2_per_mol_of_atoms": 2.05, "density_g_per_cm3": 9.6, "volume_Å3_per_atom": 16.24, "magnetic_order": "ferromagnetic", "kind_of_order_is_decided_in_this_method": true, "net_moment_μB_per_formula_unit": 2.51, "formation_energy_with_spin_orbit_eV_per_atom": 0.018, "band_gap_with_spin_orbit_eV": 0.0, "states_at_fermi_level_with_spin_orbit_per_eV_per_atom": 0.88, "dimensions_of_bonding": 3, "is_polar": false, "nearest_neighbours_Å": {"Nb–W": 2.76, "Ti–Nb": 2.76, "Ti–V": 2.76}, "neighbours": {"Ti": "4 Nb at 2.76 Å, 4 V at 2.76 Å and 6 W at 3.19 Å", "Nb": "4 Ti at 2.76 Å, 4 W at 2.76 Å and 6 V at 3.19 Å", "V": "4 Ti at 2.76 Å, 4 W at 2.76 Å and 6 Nb at 3.19 Å", "W": "4 Nb at 2.76 Å, 4 V at 2.76 Å and 6 Ti at 3.19 Å"}, "lowest_mixture_of_other_formulas": [{"formula": "Nb2V3W", "space_group": "R-3m", "share_of_atoms": 0.5, "formation_energy_eV_per_atom": -0.089, "structure_is_from": "Alexandria"}, {"formula": "Ti", "share_of_atoms": 0.229}, {"formula": "NbW", "space_group": "Fd-3m", "share_of_atoms": 0.167, "formation_energy_eV_per_atom": -0.058, "structure_is_from": "OQMD"}, {"formula": "TiW4", "space_group": "R-3m", "share_of_atoms": 0.104, "formation_energy_eV_per_atom": -0.085, "structure_is_from": "our own calculations"}], "energy_above_that_mixture_meV_per_atom": 73}, "structure": {"cell": {"a": 6.381}, "sites": [["Ti", "4a", 0, 0, 0], ["Nb", "4c", 0.25, 0.25, 0.25], ["V", "4d", 0.75, 0.75, 0.75], ["W", "4b", 0.5, 0.5, 0.5]], "relaxed_in": "r²SCAN", "before_relaxation": {"source": "a calculated one from the Alexandria database", "space_group": "F-43m", "cell": {"a": 6.366}, "sites": [["Ti", "4a", 0, 0, 0], ["Nb", "4c", 0.25, 0.25, 0.25], ["V", "4d", 0.75, 0.75, 0.75], ["W", "4b", 0.5, 0.5, 0.5]]}}, "notes_on_the_results": {"notes": ["The formation energy is relative to ω-Ti (lower in r²SCAN than its usual form), bcc Nb, bcc V and bcc W."]}, "run_times": {"relaxation_and_ground_state": ["The learned potential PET-OMat, first guess at the structure, which DFT may not use (4 atoms): 11 s on 4 vCPUs (Intel Xeon).", "r²SCAN single point, 2 runs (4 atoms, spin-polarised): 5 s (5×5×5 k-mesh) and 19 s (8×8×8 k-mesh, light settings) on 4 vCPUs.", "r²SCAN relaxation (4 atoms, 9×9×9 k-mesh, spin-polarised, 5 steps): 14 s on 4 vCPUs (AMD EPYC).", "r²SCAN relaxation, 8 runs (spin-polarised): from 12 s (4 atoms, 3,456 k-points, 4 steps) to 51 s (16 atoms, 360 k-points, 5 steps) on 16 vCPUs, summing to 3.8 min.", "r²SCAN single point, 8 runs (light settings): from 5 s (4 atoms, 8×8×8 k-mesh) to 72 s (16 atoms, 128 k-points, spin-polarised) on 4 vCPUs, summing to 3.6 min.", "r²SCAN single point, 4 runs (spin-polarised): from 13 s (8 atoms, 1,728 k-points) to 36 s (16 atoms, 360 k-points) on 16 vCPUs, summing to 96 s.", "r²SCAN single point with band energies (4 atoms, 3,456 k-points, bands at 132 k-points, spin-polarised): 23 s on 4 vCPUs (AMD EPYC).", "r²SCAN single point with density of states (4 atoms, 13×13×13 k-mesh, spin-polarised): 14 s on 4 vCPUs (AMD EPYC).", "r²SCAN+SOC single point with density of states (4 atoms, 13×13×13 k-mesh): 33 s on 16 vCPUs (AMD EPYC).", "Together these used 1.9 vCPU-hours."]}}